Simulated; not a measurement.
{"formula": "Li5NiOF5", "space_group": "P4/mmm", "property": "relaxed structure and formation energy", "method": {"name": "r²SCAN+U (U = 2.4 eV on Ni)", "program": "dft", "known_error": "On oxides and halides with a U in our tests, it missed measured formation enthalpies by 0.03 eV per atom and volumes by 1% on average. Its competing phases and elements may have used any of our builds. Put on one zero, their energies agreed within 0.13 meV per atom in nine of ten, but about one magnetic run in fifty ended in another state."}, "notes": ["A learned potential took the relaxation's first steps, and DFT finished it. No distortion of lower symmetry was looked for, except any that an order of spins or orbitals brings, so the crystal may be unstable against one.", "The hull is built from a list of measured and predicted phases of these elements, in the same method. Most of those were relaxed by a learned potential and then loosely by DFT, which in a few left the potential's cell as it was.", "The energies of the metals with a U, and of O₂, F₂ and Cl₂, each have a shift that is fitted to measured formation enthalpies.", "In our tests on fluorides of Cr and Co, the method favoured the metal's higher valence by about 0.2 eV per metal atom, which bears on the energy above the hull.", "A label such as Li1 counts that element's sites, in the structure's order.", "The formation energy is relative to bcc Li, Ni's fitted energy, O₂'s fitted energy and F₂'s fitted energy.", "The relaxed crystal is itself among the listed phases, one from the Materials Project.", "Its gap is called direct or indirect in the zone of the magnetic cell, which is twice as large as the crystal's primitive cell and folds its bands.", "In our tests on five chlorides and bromides, the gap in r²SCAN with a U was up to 1.5 eV too narrow. We have tested no fluoride, whose gap may be several eV too narrow.", "r²SCAN+U can choose the wrong magnetic order, or give one to a crystal that really has none."], "values": {"formation_energy_eV_per_atom": -2.82, "energy_above_hull_meV_per_atom": 37, "band_gap_eV": 3.43, "gap_is_direct": false, "least_direct_gap_eV": 3.48, "density_g_per_cm3": 3.41, "volume_Å3_per_atom": 8.29, "magnetic_order": "antiferromagnetic", "kind_of_order_is_decided_in_this_method": true, "net_moment_μB_per_formula_unit": 0.0, "dimensions_of_bonding": 3, "is_polar": false, "nearest_neighbours_Å": {"Li–F": 1.97, "Ni–O": 2.02}, "neighbours": {"Li1 and Li3": "6 F at 1.97 to 2.02 Å [LiF₆ octahedron]", "Li2": "5 F (4 at 2.02 and 1 at 2.03 Å) and 1 O at 2.06 Å [LiF₅O octahedron]", "Ni": "4 O at 2.02 Å and 2 F at 2.13 Å [NiO₄F₂ octahedron]", "O": "4 Ni at 2.02 Å and 2 Li at 2.06 Å", "F1 and F2": "6 Li at 1.97 to 2.03 Å", "F3": "5 Li (1 at 1.97 and 4 at 2.02 Å) and 1 Ni at 2.13 Å"}, "shortest_distances_of_other_pairs_Å": {"Li–Li": 2.82, "Ni–Ni": 2.86, "Li–Ni": 2.89}, "lowest_mixture_of_other_formulas": [{"formula": "LiF", "space_group": "Fm-3m", "share_of_atoms": 0.833, "formation_energy_eV_per_atom": -3.182, "structure_is_from": "the Materials Project"}, {"formula": "NiO", "space_group": "Fm-3m", "share_of_atoms": 0.167, "formation_energy_eV_per_atom": -1.234, "structure_is_from": "the Materials Project"}], "energy_above_that_mixture_meV_per_atom": 37}, "structure": {"cell": {"a": 2.862, "c": 12.144}, "sites": [["Li", "1a", 0, 0, 0], ["Li", "2g", 0, 0, 0.33], ["Li", "2h", 0.5, 0.5, 0.162], ["Ni", "1d", 0.5, 0.5, 0.5], ["O", "1b", 0, 0, 0.5], ["F", "1c", 0.5, 0.5, 0], ["F", "2g", 0, 0, 0.1631], ["F", "2h", 0.5, 0.5, 0.3244]], "relaxed_in": "r²SCAN+U (U = 2.4 eV on Ni)", "before_relaxation": {"source": "a calculated one from the Materials Project", "space_group": "P4/mmm", "cell": {"a": 2.906, "c": 12.402}, "sites": [["Li", "1a", 0, 0, 0], ["Li", "2g", 0, 0, 0.3307], ["Li", "2h", 0.5, 0.5, 0.1625], ["Ni", "1d", 0.5, 0.5, 0.5], ["O", "1b", 0, 0, 0.5], ["F", "1c", 0.5, 0.5, 0], ["F", "2g", 0, 0, 0.1637], ["F", "2h", 0.5, 0.5, 0.3254]]}}, "notes_on_the_results": {"notes": ["Through its 6 F, Li1 shares edges with 12 Li, and corners with 6 Li (Li–F–Li 180°). Through its 1 O and 5 F, Li2 shares edges with 8 Li and 4 Ni, and corners with 6 Li (Li–F/O–Li 176 to 180°). Through its 6 F, Li3 shares edges with 12 Li, and corners with 5 Li (Li–F–Li 179 to 180°) and 1 Ni. Through its 4 O and 2 F, Ni shares edges with 8 Li and 4 Ni, and corners with 2 Li and 4 Ni (Ni–O–Ni 180°).", "Learned potentials relaxed some other structures of this formula and put them higher, and DFT didn't calculate them. The nearest is in space group P3m1, and is estimated to lie about 75 meV per atom higher.", "Occupations of the d shells' natural orbitals, out of 1 for each spin, with U = 2.4 eV on Ni: Ni, majority 1.00 × 4, 0.99 and minority 1.00 × 3, 0.20, 0.10."]}, "run_times": {"relaxation_and_ground_state": ["r²SCAN+U single point, 13 runs: from 4 s (12 atoms, 98 k-points, spin-polarised) to 18 s (24 atoms, 50 k-points, spin-polarised, light settings) on 4 vCPUs, summing to 2.2 min.", "r²SCAN+U single point (24 atoms, 200 k-points, spin-polarised): 11 s on 16 vCPUs (Intel Xeon).", "r²SCAN+U relaxation (12 atoms, 98 k-points, spin-polarised, 6 steps): 21 s on 4 vCPUs (Intel Xeon).", "r²SCAN+U relaxation (24 atoms, 200 k-points, spin-polarised, 7 steps): 31 s on 16 vCPUs (Intel Xeon).", "r²SCAN+U single point with band energies, 2 runs (24 atoms, 200 k-points, spin-polarised): 15 s (bands at 17 k-points) and 21 s (bands at 85 k-points) on 16 vCPUs (Intel Xeon).", "Together these used 31 vCPU-minutes."]}}